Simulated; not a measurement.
{"formula": "CaAgSn3", "space_group": "Cm", "property": "Mössbauer parameters", "of": {"nucleus": "119Sn"}, "method": {"name": "r²SCAN", "program": "dft", "known_error": "In our tests its isomer shifts missed 27 measured ones by 0.12 mm/s on average, and its splittings were typically a quarter off, and too large for tin(II)."}, "notes": ["The parameters are for atoms at rest. Velocities are for the γ ray of 23.87 keV. The splitting has the sign of eQVzz, for the excited level's tabulated quadrupole moment Q of −132 mb (Stone, IAEA, INDC(NDS)-0833, 2021). A site's number counts its element's sites in the structure's order.", "The isomer shift is against CaSnO₃ or SnO₂, from the density at the nucleus by a straight line that is fitted to the measured shifts of 27 sites. How well it ranks similar crystals hasn't been tested.", "Spin–orbit coupling is left out, which can move the gradients at and beside Sn. In our tests it moved some heavy elements' by next to nothing, and Bi's in Bi₂Se₃ by over half.", "The remaining notes are on the crystal's structure and ground state.", "r²SCAN puts grey tin, the reference for Sn, about 0.1 eV per atom too far below white tin, the metal (against the real difference in Mehl et al., arXiv:2010.07168). So a metal's formation energy can be about 0.1 eV too high for each Sn atom, as our fit to measured intermetallics also finds, with a wide scatter. That changes its energy above the hull only where elemental Sn is a competing phase."], "values": {"sites": {"Sn1": {"isomer_shift_mm_per_s": 2.39, "quadrupole_splitting_mm_per_s": 0.91, "Vzz_1e21_V_per_m2": -10.6, "asymmetry": 0.47, "Vzz_axis": "at 49° to its shortest bond (to Sn)"}, "Sn2": {"isomer_shift_mm_per_s": 2.1, "quadrupole_splitting_mm_per_s": 1.03, "Vzz_1e21_V_per_m2": -12.3, "asymmetry": 0.28, "Vzz_axis": "towards a neighbouring Ag"}, "Sn3": {"isomer_shift_mm_per_s": 2.41, "quadrupole_splitting_mm_per_s": -1.66, "Vzz_1e21_V_per_m2": 18.4, "asymmetry": 0.74, "Vzz_axis": "at 89° to its shortest bond (to Ag)"}}, "mean_isomer_shift_mm_per_s": 2.3}, "structure": {"cell": {"a": 12.507, "b": 4.362, "c": 5.472, "beta": 113.58}, "sites": [["Ca", "2a", 0, 0, 0], ["Ag", "2a", 0.3692, 0, 0.2541], ["Sn", "2a", 0.2714, 0, 0.6653], ["Sn", "2a", 0.6008, 0, 0.5434], ["Sn", "2a", 0.7243, 0, 0.1395]], "relaxed_in": "r²SCAN", "starting_structure": "a calculated one from the Alexandria database"}, "ground_state": {"method": "r²SCAN", "program": "dft", "energy_above_hull_meV_per_atom": 123, "magnetic_order": "none"}, "notes_on_the_results": {"notes": ["By Löwdin's projections, Sn1's valence shell holds 1.58 s and 2.73 p electrons, of which the p orbital along the axis of Vzz holds 1.02 electrons, and the two across it 0.85 each on average; Sn2's valence shell holds 1.47 s and 2.85 p electrons, of which the p orbital along the axis of Vzz holds 1.06 electrons, and the two across it 0.90 each on average; Sn3's valence shell holds 1.61 s and 2.83 p electrons, of which the p orbital along the axis of Vzz holds 0.72 electrons, and the two across it 1.06 each on average. These counts move charge from anions to cations, so they compare only between sites with like neighbours, and to about 0.03 electron. In our tests such counts followed large changes of a gradient, but not always those of about 10%. In a few test crystals an s electron was worth about +3.6 mm/s of shift, and a p electron −0.4."]}, "run_times": {"this_property": ["r²SCAN single point with electric field gradients, 2 runs (5 atoms): 37 s (1,500 k-points) and 55 s (3,087 k-points) on 16 vCPUs (Intel Xeon).", "r²SCAN single point (5 atoms, 720 k-points): 62 s on 4 vCPUs (Intel Xeon).", "Together these used 29 vCPU-minutes."]}}